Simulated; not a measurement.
{"formula": "MgSi16O32", "space_group": "P2/m", "property": "relaxed structure and formation energy", "method": {"name": "r²SCAN", "program": "dft", "known_error": "On oxides and halides in our tests, it missed measured formation enthalpies by 0.07 eV per atom and volumes by 1% on average. Its competing phases and elements may have used any of our builds. Put on one zero, their energies agreed within 0.13 meV per atom in nine of ten, but about one magnetic run in fifty ended in another state."}, "notes": ["The hull is built from a list of measured and predicted phases of these elements, in the same method. Most of those were relaxed by a learned potential and then loosely by DFT, which in a few left the potential's cell as it was.", "A label such as Si1 counts that element's sites, in the structure's order.", "The formation energy is relative to hcp Mg, diamond Si and O₂ molecules.", "Our list of phases has no other structure of this formula, so none was compared.", "The relaxed crystal is itself among the listed phases, one from the Materials Project.", "The gap in r²SCAN is typically 20 to 30% too narrow, by our tests."], "structure": {"cell": {"a": 9.867, "b": 8.345, "c": 10.042, "beta": 90.14}, "sites": [["Mg", "1a", 0, 0, 0], ["Si", "4o", 0.1383, 0.1877, 0.6545], ["Si", "4o", 0.1558, 0.3127, 0.3689], ["Si", "4o", 0.3451, 0.3128, 0.8671], ["Si", "4o", 0.3637, 0.1878, 0.1556], ["O", "2m", 0.1714, 0, 0.6365], ["O", "2m", 0.3323, 0, 0.1365], ["O", "2n", 0.1258, 0.5, 0.344], ["O", "2n", 0.3748, 0.5, 0.8424], ["O", "4o", 0.0233, 0.2104, 0.3274], ["O", "4o", 0.1899, 0.284, 0.5245], ["O", "4o", 0.2144, 0.2575, 0.7835], ["O", "4o", 0.2833, 0.2561, 0.282], ["O", "4o", 0.3166, 0.284, 0.0237], ["O", "4o", 0.4755, 0.2105, 0.8202]], "relaxed_in": "r²SCAN", "before_relaxation": {"source": "a calculated one from the Materials Project", "space_group": "P2/m", "cell": {"a": 9.907, "b": 8.484, "c": 9.93, "beta": 90.06}, "sites": [["Mg", "1a", 0, 0, 0], ["Si", "4o", 0.1212, 0.1872, 0.67], ["Si", "4o", 0.1702, 0.3128, 0.3796], ["Si", "4o", 0.3305, 0.3128, 0.8794], ["Si", "4o", 0.3787, 0.1875, 0.1704], ["O", "2m", 0.1493, 0, 0.6509], ["O", "2m", 0.3518, 0, 0.1523], ["O", "2n", 0.15, 0.5, 0.3532], ["O", "2n", 0.3504, 0.5, 0.8533], ["O", "4o", 0.0406, 0.2183, 0.3182], ["O", "4o", 0.1834, 0.281, 0.5408], ["O", "4o", 0.1936, 0.2521, 0.8059], ["O", "4o", 0.3068, 0.2513, 0.3065], ["O", "4o", 0.3169, 0.2811, 0.0407], ["O", "4o", 0.4594, 0.218, 0.8177]]}}, "values": {"formation_energy_eV_per_atom": -2.908, "energy_above_hull_meV_per_atom": 87, "cohesive_energy_eV_per_atom": 6.32, "band_gap_eV": 2.82, "gap_is_direct": false, "least_direct_gap_eV": 2.87, "density_g_per_cm3": 1.98, "volume_Å3_per_atom": 16.88, "magnetic_order": "none", "dimensions_of_bonding": 3, "is_polar": false, "nearest_neighbours_Å": {"Si–O": 1.6, "Mg–O": 3.55}, "neighbours": {"Mg": "16 O at 3.55 to 4.03 Å [4 more O at 4.51 Å]", "Si1, Si2, Si3 and Si4": "4 O at 1.60 to 1.62 Å [SiO₄ tetrahedron]", "O1, O3, O4, O6, O8 and O10": "2 Si at 1.60 to 1.62 Å (142 to 158° apart)", "O2, O5, O7 and O9": "2 Si at 1.60 to 1.62 Å (145 to 154° apart) and 1 Mg at 3.55 to 3.93 Å"}, "shortest_distances_of_other_pairs_Å": {"Si–Si": 3.06}, "lowest_mixture_of_other_formulas": [{"formula": "SiO2", "space_group": "P3_221", "share_of_atoms": 0.888, "formation_energy_eV_per_atom": -3.021, "structure_is_from": "the Materials Project"}, {"formula": "MgSiO3", "space_group": "P2_1/c", "share_of_atoms": 0.102, "formation_energy_eV_per_atom": -3.069, "structure_is_from": "the Materials Project"}, {"formula": "Si", "share_of_atoms": 0.01}], "energy_above_that_mixture_meV_per_atom": 87}, "notes_on_the_results": {"notes": ["DFT reaches this structure both by itself and after a learned potential has taken the relaxation's first steps. No distortion of lower symmetry was looked for, except any that an order of spins or orbitals brings, so the crystal may be unstable against one.", "Through its 16 O, Mg shares faces with 4 Si, edges with 8 Si, and corners with 4 Si. Through its 4 O, Si1 shares a face with 1 Mg, and corners with 4 Si (Si–O–Si 142 to 154°). Through its 4 O, Si2 shares corners with 1 Mg and 4 Si (Si–O–Si 142 to 158°). Through their 4 O, Si3 and Si4 each share an edge with 1 Mg, and corners with 4 Si (Si–O–Si 143 to 158°).", "No moments survive from a start with parallel spins.", "The band gap is indirect, from the zone-boundary point k = (0.5, 0.5, −0.5) to the zone-boundary point k = (0, 0, 0.5). The least direct gap lies at the zone-boundary point k = (0, 0, 0.5). Here k is in the reciprocal axes of the conventional cell."]}, "run_times": {"relaxation_and_ground_state": ["The learned potential PET-MAD, first guess at the structure, which DFT may not use (49 atoms): 28 s on 4 vCPUs (AMD EPYC).", "r²SCAN single point, 2 runs (49 atoms, spin-polarised): 16 s (12 k-points) and 38 s (18 k-points) on 16 vCPUs (Intel Xeon).", "r²SCAN relaxation, 2 runs (49 atoms): 4 s (8 k-points, 5 steps) and 5 s (18 k-points, 9 steps) on one H100 GPU.", "r²SCAN relaxation (49 atoms, 8 k-points, 5 steps): 40 s on 4 vCPUs (Intel Xeon 6975P-C).", "r²SCAN relaxation (49 atoms, 54 k-points, 2 steps): 28 s on 16 vCPUs (Intel Xeon).", "r²SCAN single point with band energies, 2 runs (49 atoms, 18 k-points): 4 s (bands at 69 k-points) and 4 s (bands at 81 k-points) on one H100 GPU.", "Together these used 26 vCPU-minutes and 16 s of an H100."]}}